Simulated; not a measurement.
{"formula": "USn2F8", "space_group": "C2/m", "property": "electric field gradients and quadrupole couplings", "method": {"name": "r²SCAN+rVV10", "program": "dft", "known_error": "In our tests on 74 crystals, none a known magnet or with a U, 83 quadrupole couplings lay typically 10% from the measured ones, but small ones can be far off, and in four salts with nearly degenerate d orbitals Fe's Mössbauer splittings were mostly 1.6 to 3 times too large."}, "notes": ["The gradients are for atoms at rest. Vzz is the tensor's principal value of largest size. A site's number counts its element's sites in the structure's order.", "Spin–orbit coupling is left out, which can move the gradients at and beside U and Sn. In our tests it moved some heavy elements' by next to nothing, and Bi's in Bi₂Se₃ by over half.", "The gradients are those of the magnetic state, whose order, uneven filling of the orbitals or slight distortion can give a site a gradient or an asymmetry that the structure's symmetry forbids. Where it makes a site's atoms differ, the largest is given.", "The remaining notes are on the crystal's structure and ground state.", "A partly filled 5f shell has several states in r²SCAN, and a calculation can end in one that is up to 0.1 eV per atom above the lowest, with another gap and another ranking of the magnetic orders. In our tests against measurement, r²SCAN bound uranium's fluorides and chlorides too strongly, by 0.06 to 0.24 eV per atom, and most at its highest valences.", "The ground state's moments on uranium are the spins alone, without the orbital moments that spin–orbit coupling brings. The real moments on uranium, and their order, may be quite different, or they may vanish.", "r²SCAN puts the filled 5f levels of uranium too high and the empty ones too low, so the real gap may be much wider than r²SCAN's, as it was by 1.5 to 2 eV in our tests of three dioxides.", "With spin–orbit coupling a gap in r²SCAN+rVV10 is usually too narrow, so it needn't be nearer the real one than the gap without.", "r²SCAN+rVV10 can choose the wrong magnetic order, or give one to a crystal that really has none."], "caution": "The crystal's structure or ground state is in some doubt; see the notes after the results.", "values": {"sites": {"U": {"Vzz_1e21_V_per_m2": null}, "Sn": {"Vzz_1e21_V_per_m2": -18.5, "asymmetry": 0.34}, "F1": {"Vzz_1e21_V_per_m2": -4.38, "asymmetry": 0.39, "Vzz_axis": "at 89° to its shortest bond (to U)"}, "F2": {"Vzz_1e21_V_per_m2": 3.42, "asymmetry": 0.54, "Vzz_axis": "along a (towards a neighbouring U)"}, "F3": {"Vzz_1e21_V_per_m2": 5.43, "asymmetry": 0.59, "Vzz_axis": "towards a neighbouring Sn"}, "F4": {"Vzz_1e21_V_per_m2": 2.84, "asymmetry": 0.23, "Vzz_axis": "along b"}}}, "structure": {"cell": {"a": 14.686, "b": 4.063, "c": 5.745, "beta": 113.03}, "sites": [["U", "2a", 0, 0, 0], ["Sn", "4i", 0.3239, 0, 0.3533], ["F", "4i", 0.0983, 0, 0.4226], ["F", "4i", 0.1406, 0, 0.963], ["F", "4i", 0.2883, 0, 0.6773], ["F", "4i", 0.5028, 0, 0.7883]], "relaxed_in": "r²SCAN+rVV10", "starting_structure": "a calculated one from the Alexandria database"}, "ground_state": {"method": "r²SCAN+rVV10", "program": "dft", "energy_above_hull_meV_per_atom": 23, "magnetic_order": "ferromagnetic", "kind_of_order_is_decided_in_this_method": false}, "notes_on_the_results": {"notes": ["In 10²¹ V/m², Vzz comes out as −14.9 (asymmetry 0.24) at U. That isn't given as a value, since the f shell may be partly filled, and this calculation can't be relied on for which of its orbitals are filled.", "By Löwdin's projections, F1's p orbital along the axis of Vzz holds 1.91 electrons, and the two across it 1.83 each on average; F2's p orbital along the axis of Vzz holds 1.80 electrons, and the two across it 1.86 each on average; F3's p orbital along the axis of Vzz holds 1.81 electrons, and the two across it 1.90 each on average. These counts move charge from anions to cations, so they compare only between sites with like neighbours, and to about 0.03 electron. In our tests an imbalance of under 0.2 electron followed the gradient poorly.", "The remaining notes are on the crystal's structure and ground state.", "Started from a learned potential's guess instead, DFT relaxes the crystal into another form, with space group P-1 and 14.71 Å³ per atom, which is 8 meV per atom lower, and which the energy above the hull doesn't count.", "The magnetic order is undecided, since the lowest states are too close to rank with confidence."]}, "run_times": {"this_property": ["r²SCAN+rVV10 single point with electric field gradients (11 atoms, 288 k-points, spin-polarised): 23 s on 16 vCPUs (Intel Xeon).", "r²SCAN+rVV10 single point (11 atoms, 288 k-points, spin-polarised): 46 s on 16 vCPUs (Intel Xeon).", "Together these used 18 vCPU-minutes."]}}